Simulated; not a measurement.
{"formula": "KAmMo2O8", "space_group": "C2/c", "property": "relaxed structure and formation energy", "method": {"name": "r²SCAN", "program": "dft", "known_error": "On compounds of Pa to Cm in our tests, with or without rVV10, it missed over 50 measured formation enthalpies by 0.07 to 0.08 eV per atom and 147 volumes by 2.2% on average."}, "notes": ["DFT took every step of the relaxation. No distortion of lower symmetry was looked for, except any that an order of spins or orbitals brings, so the crystal may be unstable against one.", "The values with spin–orbit coupling rest on a further run, with no atom moved and the spins started along c. All the others leave it out. With Pa to Cm we haven't tested the coupling's effect on the formation energy against measurement, and it can differ much between functionals and between programs.", "The hull is built from a list of measured and predicted phases of these elements, in the same method. Most of those were relaxed by a learned potential and then loosely by DFT, which in a few left the potential's cell as it was.", "In our tests the cohesive energies of 22 transition metals missed by 0.4 eV per atom on average, and a compound carries its elements' errors in proportion.", "In our tests the cohesive energies of Th to Cm missed by up to 1 eV per atom.", "The density takes Am's mass number as 243.", "A label such as O1 counts that element's sites, in the structure's order.", "The formation energy is relative to bcc K, distorted double hcp Am (antiferromagnetic in r²SCAN, unlike the real metal), bcc Mo and O₂ molecules.", "Nearly all the compounds of Am from which the hull is built are copies of like elements' compounds, so a missing competing phase is likelier than usual.", "A partly filled 5f shell has several states in r²SCAN, and a calculation can end in one that is up to 0.1 eV per atom above the lowest, with another gap and another ranking of the magnetic orders. In our tests against measurement, r²SCAN bound trivalent americium too weakly, by about 0.8 eV for each Am atom, and tetravalent by 0.4. So it can make americium divalent where it really isn't.", "The moments on americium are the spins alone, without the orbital moment. In trivalent americium, the usual kind, the orbital moment cancels the spin, so americium may really have no moment.", "Americium has no stable isotope, so this crystal is radioactive.", "Its gap is called direct or indirect in the zone of the magnetic cell, which is twice as large as the crystal's primitive cell and folds its bands. r²SCAN puts the filled 5f levels of americium too high and the empty ones too low, so the real gap may be much wider than r²SCAN's, as it was by 1.5 to 2 eV in our tests of three dioxides.", "Its band edges weren't searched for again with spin–orbit coupling, so its gap with that may be too wide. Its two gaps alone don't show whether spin–orbit coupling has inverted the bands.", "With spin–orbit coupling a gap in r²SCAN is usually too narrow, unless the bands are inverted, so it needn't be nearer the real one than the gap without.", "r²SCAN can choose the wrong magnetic order, or give one to a crystal that really has none."], "structure": {"cell": {"a": 10.761, "b": 10.415, "c": 7.857, "beta": 131.37}, "sites": [["K", "4e", 0, 0.194, 0.25], ["Am", "4e", 0, 0.7715, 0.25], ["Mo", "8f", 0.1936, 0.4965, 0.2402], ["O", "8f", 0.0266, 0.3948, 0.972], ["O", "8f", 0.1279, 0.0707, 0.6946], ["O", "8f", 0.1895, 0.4167, 0.4314], ["O", "8f", 0.2338, 0.1558, 0.1321]], "relaxed_in": "r²SCAN", "before_relaxation": {"source": "a guess, made by putting other elements into another crystal's structure, with its cell estimated from like compounds, by learned potentials and a fit to DFT's volumes", "space_group": "C2/c", "cell": {"a": 10.799, "b": 10.415, "c": 7.866, "beta": 131.69}, "sites": [["K", "4e", 0, 0.1955, 0.25], ["Am", "4e", 0, 0.7705, 0.25], ["Mo", "8f", 0.1949, 0.4949, 0.2432], ["O", "8f", 0.026, 0.3944, 0.9716], ["O", "8f", 0.1285, 0.0728, 0.6948], ["O", "8f", 0.1916, 0.4141, 0.435], ["O", "8f", 0.2317, 0.1536, 0.1256]]}}, "values": {"formation_energy_eV_per_atom": -2.488, "energy_above_hull_meV_per_atom": 12, "cohesive_energy_eV_per_atom": 5.58, "band_gap_eV": 0.69, "gap_is_direct": true, "least_direct_gap_eV": 0.69, "density_g_per_cm3": 6.05, "volume_Å3_per_atom": 13.77, "magnetic_order": "antiferromagnetic", "kind_of_order_is_decided_in_this_method": true, "net_moment_μB_per_formula_unit": 0.0, "formation_energy_with_spin_orbit_eV_per_atom": -2.501, "band_gap_with_spin_orbit_eV": 0.38, "dimensions_of_bonding": 3, "is_polar": false, "nearest_neighbours_Å": {"Mo–O": 1.74, "Am–O": 2.34, "K–O": 2.78}, "neighbours": {"K": "12 O at 2.78 to 3.24 Å", "Am": "8 O at 2.34 to 2.65 Å", "Mo": "5 O at 1.74 to 2.11 Å [distorted MoO₅ square pyramid; 1 more O at 2.56 Å]", "O1": "2 Mo at 1.95 and 2.11 Å (108° apart), 1 Am at 2.34 Å and 1 K at 3.17 Å", "O2": "1 Mo at 1.77 Å, 1 Am at 2.36 Å and 2 K at 3.06 and 3.24 Å", "O3": "1 Mo at 1.74 Å and 2 K at 2.78 Å", "O4": "1 Mo at 1.83 Å, 2 Am at 2.44 and 2.65 Å and 1 K at 3.23 Å"}, "shortest_distances_of_other_pairs_Å": {"Mo–Mo": 3.29, "Am–Mo": 3.57, "K–Mo": 3.66, "K–Am": 3.94}, "lowest_mixture_of_other_formulas": [{"formula": "Am2Mo3O12", "space_group": "C2/c", "share_of_atoms": 0.567, "formation_energy_eV_per_atom": -2.544, "structure_is_by_analogy": true}, {"formula": "K5AmMo4O16", "space_group": "P2/m", "share_of_atoms": 0.433, "formation_energy_eV_per_atom": -2.383, "structure_is_by_analogy": true}], "energy_above_that_mixture_meV_per_atom": -13}, "notes_on_the_results": {"notes": ["Through its 8 O, Am shares edges with 2 Am and 2 Mo, and corners with 6 Mo. Through its 5 O, Mo shares edges with 1 Am and 1 Mo, and corners with 3 Am. That count leaves out K.", "The crystal lies 12 meV per atom above another structure of this formula, one built by analogy with a form of KSmMo₂O₈, in space group Pbcn. That structure has a formation energy of −2.499 eV per atom and 15.9 Å³ per atom, and is listed with 48 atoms in its primitive cell. On its own mesh of k-points, that structure's gap is 0.8 eV in r²SCAN (a full calculation may find another magnetic order, and a gap that differs by about 1 eV).", "The relaxed crystal is itself among the listed phases, one built by analogy with a form of KNdMo₂O₈."]}, "run_times": {"relaxation_and_ground_state": ["r²SCAN single point (24 atoms, 3×3×3 k-mesh, spin-polarised): 54 s on 4 vCPUs (Intel Xeon).", "r²SCAN single point, 14 runs (spin-polarised): from 28 s (24 atoms, 4×4×4 k-mesh, light settings) to 9.6 min (48 atoms, 64 k-points) on 16 vCPUs (Intel Xeon), summing to 26 min.", "r²SCAN relaxation, 2 runs (spin-polarised): 2.6 min (24 atoms, 60 k-points, 7 steps) and 11 min (48 atoms, 32 k-points, 4 steps) on 16 vCPUs (Intel Xeon).", "r²SCAN single point with band energies, 3 runs (48 atoms, spin-polarised): from 5.3 min (24 k-points, bands at 13 k-points) to 24 min (64 k-points, bands at 115 k-points) on 16 vCPUs (Intel Xeon), summing to 49 min.", "r²SCAN+SOC single point with band energies (48 atoms, 24 k-points, bands at 13 k-points): 36 min on 16 vCPUs (Intel Xeon).", "Together these used 33 vCPU-hours."]}}